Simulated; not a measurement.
{"formula": "YAg(SO4)2", "space_group": "P2_1/m", "property": "large polarons", "method": {"name": "r²SCAN, by Fröhlich's model and Feynman's solution of it, from the band masses, the Born charges and the vibrations at Γ", "program": "dft", "known_error": "In our tests on six simple semiconductors and halides, the electrons' coupling lay within 20% of the value that follows from measurements in five (listed by Devreese, arXiv:cond-mat/0004497) and was half of it in CuCl (whose measured phonon we took from memory), and holes, edges of d or f bands and compounds of Pb, Bi or Po weren't tested."}, "notes": ["Masses are in electron masses, at the polar phonons' energy from each band edge, and α is the Fröhlich coupling. The model leaves out short-range forces, which can trap a carrier whatever its α.", "Here k is in the reciprocal vectors of the cell that is given.", "The remaining notes are on the crystal's structure and ground state.", "r²SCAN puts Cu's and Ag's filled d levels too high, so such a compound's gap is typically 0.8 to 1.5 eV too narrow, and can close."], "values": {"electron_frohlich_coupling": 3.49, "electron_polaron_binding_meV": 159, "electron_polaron_mass_m_e": 1.3, "hole_frohlich_coupling": 8.51, "hole_polaron_binding_meV": null, "hole_polaron_mass_m_e": null, "mean_longitudinal_polar_phonon_meV": 44}, "structure": {"cell": {"a": 4.712, "b": 6.862, "c": 9.926, "beta": 95.3}, "sites": [["Ag", "2e", 0.1595, 0.25, 0.36], ["Y", "2e", 0.1576, 0.25, 0.8305], ["S", "2e", 0.631, 0.25, 0.0721], ["S", "2e", 0.6834, 0.25, 0.6061], ["O", "2e", 0.3157, 0.25, 0.0612], ["O", "2e", 0.3839, 0.25, 0.6395], ["O", "2e", 0.6911, 0.25, 0.4602], ["O", "2e", 0.7108, 0.25, 0.9291], ["O", "4f", 0.1623, 0.5803, 0.3263], ["O", "4f", 0.2547, 0.5759, 0.8562]], "relaxed_in": "r²SCAN", "starting_structure": "a guess, made by putting other elements into another crystal's structure, and relaxing or resizing it with learned potentials"}, "ground_state": {"method": "r²SCAN", "program": "dft", "energy_above_hull_meV_per_atom": 0, "magnetic_order": "none"}, "notes_on_the_results": {"notes": ["ε∞ is 2.85 and ε₀ is 7.91, and 1/ε∞ − 1/ε₀, as a mean over directions, is 0.223. The longitudinal polar modes that screen most lie between 9 and 152 meV. One mean stands for them only roughly.", "Electrons, at Γ: the conductivity mass is 0.62, and α uses ⟨√m⟩² = 0.63. Summed over the polar modes, α is 3.49, and with a mean phonon of 43 meV the length √(ħ/2mω) is 11.8 Å. The polaron is bound by 159 meV, and its mass is 1.3.", "Holes, at the zone-boundary point k = (0.5, 0.5, −0.5): the conductivity mass is 2.1, and α uses ⟨√m⟩² = 3.5, over 2 bands. Summed over the polar modes, α is 8.51, and with a mean phonon of 42 meV the length √(ħ/2mω) is 5.1 Å. The polaron is bound by 446 meV, and its mass is 940. With the band's anisotropy, the coupling is taken to add to the polaron's mass as α = 13.26 would in a round band. The bands' mixing, which is left out, would make the polaron heavier. By direction and band, the masses run from about 0.72 to 90 or more, so one mass stands for them only roughly. The polaron's binding and mass count as no value, since so strongly coupled a carrier may well trap itself and hop, which a large polaron's model doesn't describe."]}, "run_times": {"this_property": ["r²SCAN DFPT Γ-point phonons, permittivity and Born charges with their ground state (24 atoms, 30 k-points, further k-points of its own for the field's response): 73 s on 16 vCPUs (Intel Xeon).", "r²SCAN single point with band energies, 2 runs (24 atoms, 30 k-points, bands at 105 k-points): 21 to 33 s each on 16 vCPUs.", "Together these used 34 vCPU-minutes."]}}